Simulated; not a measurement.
{"title": "Co-reactant's ligand exchange, on amorphous InGaZnO₄ with 6.9 OH per nm²: first Ti(OiPr)₄ binds at O–H and loses OiPr as iPrOH; and in this step H₂O replaces the grafted group's OiPr with OH, releasing iPrOH", "sort": "co-reactant's ligand exchange", "process": "Steps of this sort occur in a co-reactant's half-cycle of atomic layer deposition. These molecules and this surface are one of many combinations that were calculated for comparison, and need not be a working process.", "equation": "O–Ti(OiPr)₃* + H₂O → O–Ti(OH)(OiPr)₂* + iPrOH", "notation": "A star marks what is bound to the surface. The atoms before a grafted atom count the surface's hydrogens that its ligands have taken, and it may be bonded to more. OiPr is isopropoxo.", "surface": "amorphous InGaZnO₄ with 6.9 OH per nm², carrying the product of O–H* + Ti(OiPr)₄ → O–Ti(OiPr)₃* + iPrOH. Its Ti atom is bonded to one O and one OH of the face's own", "molecules": ["Ti(OiPr)₄, tetraisopropoxotitanium (TTIP)", "H₂O, water", "iPrOH, isopropanol"], "series": [{"series": "on several surfaces: first Ti(OiPr)₄ binds at X–H and loses OiPr as iPrOH; and in this step H₂O replaces the grafted group's OiPr with OH, releasing iPrOH", "what_changes": "the surface", "here": "amorphous InGaZnO₄ with 6.9 OH per nm²"}, {"series": "on amorphous InGaZnO₄ with 6.9 OH per nm²: first TiL₄ binds at O–H and loses L as HL; and in this step H₂O replaces the grafted group's L with OH, releasing HL", "what_changes": "the ligand L", "here": "OiPr"}], "method": {"slab": "The slab was cut from a glass that the learned potential PET-MAD-S 1.6 quenched from the melt, and that r²SCAN+rVV10 relaxed to zero stress. Its lower part is held, and carries three split water molecules. That potential placed the water, and annealed the slab, and r²SCAN+rVV10 then chose among several forms. This is one patch of 1.2 nm² of one glass, whose sites differ from each other and from other patches'. For this record DFT relaxed all but the 49 held atoms of the slab's 138 (Ga₁₂In₁₂TiZn₁₂C₉H₃₄O₅₈), in a periodic cell of 10.83 by 10.76 Å at 88° (1.16 nm²) that is 30 Å high.", "dft": "Plane-wave PAW DFT in our DFT code, with a cutoff of 540 eV (around which the plane waves fade out), the Γ point alone, Gaussian smearing of 0.01 eV and a dipole correction. Each gas is one molecule in a box, at the same cutoff. Structures were converged on r²SCAN+rVV10's own forces, to 0.03 eV/Å unless a doubt says otherwise, by our optimiser, in which a learned potential only chooses the next point. Each energy is then a single point with a search for lower electronic states, magnetic ones included. The values in HSE06-D3(BJ), rev-vdW-DF2, RPBE and ωB97M-V are such single points on r²SCAN+rVV10's structures, and not those methods' own minima or saddles. RPBE has no dispersion term, so can put a state that dispersion binds, as it does a large adsorbed molecule, far too high.", "search": "Paths were searched with the potential PET-MAD (PET-MAD-S 1.6, learned from r²SCAN without spin), with D3(BJ) added. From 9 choices of reacting atoms it relaxed 221 poses with the bonds half made, tried to climb from 52 of them to saddles, and drove the bonds from 20 other starts, and found 33 paths, repeats included. The choices were of these sorts: at the grafted Ti, with the molecule's hydrogen going straight to the OiPr; at the grafted Ti, with the molecule's proton passed on by an OH bonded to two Zn; at the grafted Ti, with the molecule's proton passed on by an OH bonded to one Ga and one In; at the grafted Ti, with the molecule's proton passed on by an OH bonded to one Ga and one Ti. A second learned potential made 184 further searches for saddles and relaxed 200 poses of the adsorbed gas. The path that is given began as the second potential's proposal. 10 of the lowest paths were then tried in DFT. The record gives one that runs downhill from the gas if there is one, and otherwise the lowest, preferring those without side reactions. Each saddle has a negative curvature in DFT, and was followed down on both sides. A lower path, or another reaction altogether, may exist. Any barrier between the gas and the path's start wasn't searched for in DFT.", "zero_point_terms": "They are harmonic, from the vibrations of 20 atoms at and around the reacting bonds, with all the others held. Each is for r²SCAN+rVV10's own states, and needn't suit a method whose value is between others.", "warnings": "The optimiser's points go through the program's interface for dynamics, which can warn of a trajectory's energy whenever the search jumps to an unrelated structure. A real change of electronic state at a given structure shows against its single point, and is then listed as a doubt."}, "known_errors": ["This sort of step missed our check against measurements. Against 4 measured apparent activation energies, of silanes with silica's OH and of water with Al–CH₃, with zero-point terms added, r²SCAN+rVV10 was off by 0.27 eV on average (31% of their mean size), and too low in 2. On the same structures the error was 0.26 eV (30%) in HSE06-D3(BJ), 0.28 eV (33%) in rev-vdW-DF2, 0.48 eV (56%) in RPBE. Of 5 differences over 0.3 eV between those cases, r²SCAN+rVV10 had the right sign in 3, and was off by 0.45 eV (55%) on average. One reference was measured in supercritical CO₂, and one is our slope through two measured rates. No barrier of a metal precursor, or on a nitride, was checked. As a rough test of energies, one molecule's ligand exchanges in r²SCAN+rVV10 released this share of a whole cycle's measured heat, which includes the film's condensation: 72% for Al₂O₃.", "In 97 random steps of this kind, searched with one potential, a second search with twice the tries found a path more than 0.1 eV lower, or one with no barrier, in 16, where barriers averaged 0.9 eV. Three slower ones hadn't ended, and neither search can find a mechanism that wasn't among its routes.", "On our structures, mostly of non-metals, VASP's single points repeated 133 of r²SCAN+rVV10's barriers to 0.008 eV on average (1% of their mean size), and 159 reaction energies to 0.012 eV (1%). A finer k-mesh moved such values by under 0.01 eV on average (under 1%), and by 0.17 eV at most.", "Energies are electronic ones, extrapolated to no smearing, with no zero-point, thermal or entropy terms and no spin–orbit coupling. They hold for this slab and coverage, and the slab's size wasn't varied for this case."], "reacting_bonds": {"site_and_mechanism": "at the grafted Ti, with the molecule's hydrogen going straight to the OiPr", "bonds_to_form": ["H140–O109", "Ti105–O139"], "bonds_to_break": ["O139–H140"], "bonds_free_to_break_or_stay": ["Ti105–O109"]}, "outcome": "Two saddles were found on the path. The path's largest rise is from the adsorbed complex to the products apart.", "values": [{"quantity": "barrier", "definition": "The energy of saddle 2 less that of the adsorbed complex. It's the path's largest rise from a minimum to a later saddle. The path itself starts 0.37 eV above the latter, and no barrier between those two was calculated.", "eV": {"r²SCAN+rVV10": 0.95, "HSE06-D3(BJ)": 0.98, "rev-vdW-DF2": 0.93, "RPBE": 0.77, "ωB97M-V": 1.04}, "agreement": "The slab's 4 methods with dispersion span 0.11 eV, or 12% of r²SCAN+rVV10's value.", "zero_point_term_to_add_eV": {"r²SCAN+rVV10": -0.11}}, {"quantity": "saddle's energy from the gas", "definition": "The energy of saddle 2 less that of the reactants apart. It's negative where the saddle lies below the gas's level.", "eV": {"r²SCAN+rVV10": -0.04, "HSE06-D3(BJ)": 0.02, "rev-vdW-DF2": -0.04, "RPBE": 0.19, "ωB97M-V": 0.11}, "agreement": "The slab's 4 methods with dispersion disagree on the sign, and span 0.15 eV. RPBE, without dispersion, has the opposite sign to r²SCAN+rVV10.", "zero_point_term_to_add_eV": {"r²SCAN+rVV10": 0.0}}, {"quantity": "reverse barrier", "definition": "The energy of saddle 2 less that of the path's end. It's the largest such rise on the way back from the path's end.", "eV": {"r²SCAN+rVV10": 0.42, "HSE06-D3(BJ)": 0.51, "rev-vdW-DF2": 0.42, "RPBE": 0.78, "ωB97M-V": 0.53}, "agreement": "The slab's 4 methods with dispersion span 0.11 eV, or 26% of r²SCAN+rVV10's value.", "zero_point_term_to_add_eV": {"r²SCAN+rVV10": -0.11}}, {"quantity": "largest rise", "definition": "Each method's own largest rise from one state to a later one, between the reactants and the products, among the states that it calculated. In r²SCAN+rVV10 it's from the adsorbed complex to the products apart.", "eV": {"r²SCAN+rVV10": 1.13, "HSE06-D3(BJ)": 1.06, "rev-vdW-DF2": 1.04, "RPBE": 0.77, "ωB97M-V": 1.07}, "agreement": "The slab's 4 methods with dispersion span 0.09 eV, or 8% of r²SCAN+rVV10's value.", "zero_point_term_to_add_eV": {"r²SCAN+rVV10": -0.06}}, {"quantity": "adsorption energy", "definition": "The energy of the adsorbed complex less that of the reactants apart. It's negative where the gas binds, before it reacts. Only places near the reacting sites were searched.", "eV": {"r²SCAN+rVV10": -0.99, "HSE06-D3(BJ)": -0.96, "rev-vdW-DF2": -0.97, "RPBE": -0.58, "ωB97M-V": -0.93}, "agreement": "The slab's 4 methods with dispersion agree on the sign, and span 0.06 eV, or 6% of r²SCAN+rVV10's value. RPBE, without dispersion, has the same sign as r²SCAN+rVV10.", "zero_point_term_to_add_eV": {"r²SCAN+rVV10": 0.11}}, {"quantity": "reaction energy", "definition": "The energy of the products apart less that of the reactants apart. It's negative where the step releases energy. The surface after was relaxed from this path's end, and may not be in its lowest form.", "eV": {"r²SCAN+rVV10": 0.13, "HSE06-D3(BJ)": 0.1, "rev-vdW-DF2": 0.07, "RPBE": -0.62, "ωB97M-V": 0.14}, "agreement": "The slab's 4 methods with dispersion agree on the sign, and span 0.07 eV, or 54% of r²SCAN+rVV10's value. RPBE, without dispersion, has the opposite sign to r²SCAN+rVV10.", "zero_point_term_to_add_eV": {"r²SCAN+rVV10": 0.05}}, {"quantity": "reaction energy to the lowest product found", "definition": "The same equation's energy, to the lowest product of a separate search over sites and conformers, which a learned potential proposed and DFT relaxed. No path to that product was calculated. This case's series take this value. Its route or site, before it relaxed: at the grafted Ti, with the molecule's proton passed on by an OH bonded to one Ga and one In. In it O102 is bonded to H140, Ga84 and In31; Ti105 is bonded to O97, O120, O139, O66 and O131; O139 is bonded to H141 and Ti105; H140 is bonded to O102. It's the lower of the two in r²SCAN+rVV10, but in RPBE the product of the plain reaction energy lies lower.", "eV": {"r²SCAN+rVV10": 0.06, "HSE06-D3(BJ)": 0.06, "rev-vdW-DF2": 0.05, "RPBE": -0.44, "ωB97M-V": 0.08}, "agreement": "The slab's 4 methods with dispersion agree on the sign, and span 0.03 eV. RPBE, without dispersion, has the opposite sign to r²SCAN+rVV10."}, {"quantity": "reaction energy before anything leaves", "definition": "The energy of the path's end less that of the reactants apart.", "eV": {"r²SCAN+rVV10": -0.46, "HSE06-D3(BJ)": -0.5, "rev-vdW-DF2": -0.46, "RPBE": -0.59, "ωB97M-V": -0.41}, "agreement": "The slab's 4 methods with dispersion agree on the sign, and span 0.09 eV, or 20% of r²SCAN+rVV10's value. RPBE, without dispersion, has the same sign as r²SCAN+rVV10.", "zero_point_term_to_add_eV": {"r²SCAN+rVV10": 0.11}}, {"quantity": "desorption energy of what leaves", "definition": "The energy of the products apart less that of the path's end. It includes the surface's relaxation afterwards, and no barrier to it was searched for.", "eV": {"r²SCAN+rVV10": 0.59, "HSE06-D3(BJ)": 0.6, "rev-vdW-DF2": 0.53, "RPBE": -0.03, "ωB97M-V": 0.56}, "agreement": "The slab's 4 methods with dispersion agree on the sign, and span 0.07 eV, or 12% of r²SCAN+rVV10's value.", "zero_point_term_to_add_eV": {"r²SCAN+rVV10": -0.06}}], "rate_constants": {"about": "log₁₀ of rates in s⁻¹ over one saddle at one site, by harmonic transition-state theory. Each takes its method's energies, and r²SCAN+rVV10's quantum vibrations of the atoms that the zero-point terms cover, with those under 50 cm⁻¹ raised to that. The spread is that of the methods with dispersion. It isn't the whole error, since tunnelling, other paths, anharmonic motion and the other atoms' entropy are left out. None is given where a barrier is too low for the theory, or from a molecule that the method binds by under 3kT. They haven't been checked against measurements, and aren't rates of growth or etching.", "tables": [{"of": "From the gas over saddle 2. It's for a free site and an ideal gas at 1 Torr, and holds while adsorbed molecules mostly desorb again. None is given where they would mostly fill the site. The products lie above this saddle, so the whole step can be far slower.", "rates": [{"celsius": 200, "log10_per_second": {"r²SCAN+rVV10": 2.7, "HSE06-D3(BJ)": 2.1, "rev-vdW-DF2": 2.8, "RPBE": 0.3, "ωB97M-V": 1.1}, "spread_in_decades": 1.7}, {"celsius": 300, "log10_per_second": {"r²SCAN+rVV10": 2.6, "HSE06-D3(BJ)": 2.1, "rev-vdW-DF2": 2.6, "RPBE": 0.6, "ωB97M-V": 1.3}, "spread_in_decades": 1.3}, {"celsius": 400, "log10_per_second": {"r²SCAN+rVV10": 2.6, "HSE06-D3(BJ)": 2.1, "rev-vdW-DF2": 2.6, "RPBE": 0.8, "ωB97M-V": 1.4}, "spread_in_decades": 1.2}]}, {"of": "From the adsorbed complex over saddle 2. The molecule can desorb instead, so this doesn't rank gases by how readily they react. The products lie above this saddle, so the whole step can be far slower.", "rates": [{"celsius": 100, "log10_per_second": {"r²SCAN+rVV10": 1.2, "HSE06-D3(BJ)": 0.9, "rev-vdW-DF2": 1.6, "RPBE": 3.6, "ωB97M-V": 0.0}, "spread_in_decades": 1.6}, {"celsius": 200, "log10_per_second": {"r²SCAN+rVV10": 3.6, "HSE06-D3(BJ)": 3.4, "rev-vdW-DF2": 3.9, "RPBE": 5.5, "ωB97M-V": 2.7}, "spread_in_decades": 1.2}, {"celsius": 300, "log10_per_second": {"r²SCAN+rVV10": 5.2, "HSE06-D3(BJ)": 5.0, "rev-vdW-DF2": 5.4, "RPBE": 6.8, "ωB97M-V": 4.4}, "spread_in_decades": 1.0}, {"celsius": 400, "log10_per_second": {"r²SCAN+rVV10": 6.3, "HSE06-D3(BJ)": 6.1, "rev-vdW-DF2": 6.5, "RPBE": 7.7, "ωB97M-V": 5.7}, "spread_in_decades": 0.8}]}, {"of": "Backwards from the path's end over saddle 2. The molecule can desorb instead, so this doesn't rank gases by how readily they react.", "rates": [{"celsius": 100, "log10_per_second": {"r²SCAN+rVV10": 7.9, "HSE06-D3(BJ)": 6.6, "rev-vdW-DF2": 8.0, "RPBE": null, "ωB97M-V": 6.5}, "spread_in_decades": 1.5}, {"celsius": 200, "log10_per_second": {"r²SCAN+rVV10": 8.8, "HSE06-D3(BJ)": 7.8, "rev-vdW-DF2": 8.9, "RPBE": null, "ωB97M-V": 7.7}, "spread_in_decades": 1.2}, {"celsius": 300, "log10_per_second": {"r²SCAN+rVV10": 9.4, "HSE06-D3(BJ)": 8.6, "rev-vdW-DF2": 9.5, "RPBE": null, "ωB97M-V": 8.5}, "spread_in_decades": 1.0}, {"celsius": 400, "log10_per_second": {"r²SCAN+rVV10": 9.8, "HSE06-D3(BJ)": 9.1, "rev-vdW-DF2": 9.9, "RPBE": null, "ωB97M-V": 9.0}, "spread_in_decades": 0.9}]}]}, "states": {"about": "All of these are r²SCAN+rVV10's, unless a key names another method. An atom's number is its place in the cell, and a bonded neighbour is any atom within about 1.3 times the sum of the covalent radii, which at a saddle can be a mere contact. Energies count from the surface before the step, with any arriving gas far away. An imaginary wavenumber is from DFT's curvature along a direction that the optimiser's model gave, so its size is a lower limit. Stiff vibrations are the harmonic ones above 1300 cm⁻¹, of the atoms around the reacting bonds alone. A slab's gap and edges are those of the whole thin slab at its k-points, surface states and underside included, so they aren't the material's own. Where a molecule has no bound empty level, its LUMO is a state of its box. The dipole is the whole cell's, and is positive where its positive end is on top.", "in_order": [{"state": "the surface before the step", "is": "a minimum", "lengths_Å": {"Ti105–O109": 1.85}, "bonded_neighbours_Å": {"Ti105": "O97 1.77, O120 1.83, O109 1.85, O131 2.04, O66 2.10", "O109": "C107 1.42, Ti105 1.85"}, "bader_charges_e": {"Ti105": 2.29, "O109": -1.17}, "gap_eV": {"r²SCAN+rVV10": 1.87, "HSE06-D3(BJ)": 3.02}, "band_edges_from_the_vacuum_eV": {"r²SCAN+rVV10": {"highest_filled": -5.49, "lowest_empty": -3.62}, "HSE06-D3(BJ)": {"highest_filled": -6.33, "lowest_empty": -3.31}}, "dipole_e_Å": -0.12}, {"state": "the arriving gas", "is": "a molecule of H₂O", "lengths_Å": {"O139–H140": 0.96}, "stiff_vibrations_per_cm": [1642, 3811, 3913], "bonded_neighbours_Å": {"O139": "H140 0.96, H141 0.96", "H140": "O139 0.96"}, "bader_charges_e": {"O139": -1.13, "H140": 0.57}, "homo_lumo_gap_eV": {"r²SCAN+rVV10": 7.22, "HSE06-D3(BJ)": 7.97}}, {"state": "the adsorbed complex", "is": "a minimum off the path, the lowest that was found with the gas whole, which may lie at another site", "energy_eV": -0.99, "lengths_Å": {"O139–H140": 0.97, "O139–H104": 1.71, "H141–O99": 1.85}, "bonded_neighbours_Å": {"O99": "H100 0.97, In63 2.14, Zn75 2.19", "H104": "O76 1.00", "O139": "H140 0.97, H141 0.98", "H140": "O139 0.97", "H141": "O139 0.98"}, "bader_charges_e": {"O99": -1.27, "H104": 0.64, "O139": -1.25, "H140": 0.62, "H141": 0.62, "sum over the atoms from the gas": -0.01}, "gap_eV": {"r²SCAN+rVV10": 1.91, "HSE06-D3(BJ)": 3.06}, "dipole_e_Å": -0.23}, {"state": "the path's start", "is": "a minimum", "energy_eV": -0.62, "lengths_Å": {"H140–O109": 3.51, "Ti105–O139": 3.41, "O139–H140": 0.97, "Ti105–O109": 1.84}}, {"state": "saddle 1", "is": "a saddle", "energy_eV": -0.13, "lengths_Å": {"H140–O109": 1.8, "Ti105–O139": 2.58, "O139–H140": 0.98, "Ti105–O109": 1.98}, "angles_deg": {"O139–H140–O109": 133, "Ti105–O109–H140": 84, "H140–O139–Ti105": 76, "O109–Ti105–O139": 67}, "imaginary_wavenumber_per_cm": 49, "bonded_neighbours_Å": {"Ti105": "O97 1.79, O120 1.83, O131 1.98, O109 1.98, O66 2.10", "O109": "C107 1.43, Ti105 1.98", "O139": "H141 0.96, H140 0.98", "H140": "O139 0.98"}, "bader_charges_e": {"Ti105": 2.31, "O109": -1.18, "O139": -1.22, "H140": 0.63}, "gap_eV": {"r²SCAN+rVV10": 1.9, "HSE06-D3(BJ)": 3.04}, "dipole_e_Å": 0.23}, {"state": "intermediate 1", "is": "a minimum", "energy_eV": -0.13, "lengths_Å": {"H140–O109": 1.82, "Ti105–O139": 2.4, "O139–H140": 0.98, "Ti105–O109": 2.0}}, {"state": "saddle 2", "is": "a saddle", "energy_eV": -0.04, "lengths_Å": {"H140–O109": 1.29, "Ti105–O139": 2.19, "O139–H140": 1.14, "Ti105–O109": 2.21}, "angles_deg": {"O139–H140–O109": 146, "Ti105–O109–H140": 73, "H140–O139–Ti105": 76, "O109–Ti105–O139": 64}, "imaginary_wavenumber_per_cm": 401, "bonded_neighbours_Å": {"Ti105": "O97 1.77, O120 1.81, O131 2.01, O66 2.07, O139 2.19, O109 2.21", "O109": "C107 1.43, Ti105 2.21", "O139": "H141 0.96, H140 1.14, Ti105 2.19", "H140": "O139 1.14"}, "bader_charges_e": {"Ti105": 2.32, "O109": -1.21, "O139": -1.23, "H140": 0.63}, "gap_eV": {"r²SCAN+rVV10": 1.92, "HSE06-D3(BJ)": 3.06}, "dipole_e_Å": 0.22}, {"state": "the path's end", "is": "a minimum", "energy_eV": -0.46, "lengths_Å": {"H140–O109": 0.99, "Ti105–O139": 1.94, "O139–H140": 1.7, "Ti105–O109": 3.35}, "bonded_neighbours_Å": {"Ti105": "O97 1.75, O120 1.81, O139 1.94, O131 2.02, O66 2.05", "O109": "H140 0.99, C107 1.43", "O139": "H141 0.96, Ti105 1.94", "H140": "O109 0.99"}, "bader_charges_e": {"Ti105": 2.3, "O109": -1.19, "O139": -1.21, "H140": 0.62}, "gap_eV": {"r²SCAN+rVV10": 1.88, "HSE06-D3(BJ)": 3.03}, "dipole_e_Å": 0.21}, {"state": "the surface after the step", "is": "a minimum", "lengths_Å": {"Ti105–O139": 1.91}, "stiff_vibrations_per_cm": [3702, 3800], "bonded_neighbours_Å": {"Ti105": "O97 1.78, O120 1.80, O139 1.91, O66 2.03, O131 2.04", "O139": "H141 0.96, Ti105 1.91"}, "bader_charges_e": {"Ti105": 2.31, "O139": -1.21}, "gap_eV": {"r²SCAN+rVV10": 1.9, "HSE06-D3(BJ)": 3.04}, "band_edges_from_the_vacuum_eV": {"r²SCAN+rVV10": {"highest_filled": -5.28, "lowest_empty": -3.38}, "HSE06-D3(BJ)": {"highest_filled": -6.11, "lowest_empty": -3.07}}, "dipole_e_Å": 0.04}, {"state": "the leaving gas", "is": "a molecule of C₃H₈O", "lengths_Å": {"H140–O109": 0.96}, "bonded_neighbours_Å": {"O109": "H140 0.96, C107 1.43", "H140": "O109 0.96"}, "bader_charges_e": {"O109": -1.11, "H140": 0.55}, "homo_lumo_gap_eV": {"r²SCAN+rVV10": 6.31, "HSE06-D3(BJ)": 6.9}}]}, "structures": {"about": "Positions in Å of the reacting groups and the atoms that hold them, with the vacuum along +z. The slab is periodic in its plane, so two bonded atoms may be printed a cell apart. The minima and saddles are r²SCAN+rVV10's.", "the path's start": "O66 6.52 6.07 16.42; O97 5.96 8.79 17.09; Ti105 5.94 7.25 18.08; C106 2.22 6.79 19.14; C107 3.55 6.09 19.34; C108 3.40 4.59 19.59; O109 4.39 6.28 18.20; H110 2.37 7.86 19.00; H111 1.71 6.39 18.26; H112 1.58 6.63 20.00; H113 4.06 6.54 20.20; H114 4.37 4.11 19.65; H115 2.87 4.42 20.53; H116 2.81 4.13 18.80; O120 5.91 7.96 19.73; O131 7.80 6.56 18.37; O139 3.58 9.71 18.14; H140 4.48 9.76 17.78; H141 3.07 10.49 17.83", "saddle 1": "O66 6.54 5.90 16.25; O97 5.85 8.46 17.05; Ti105 5.77 6.90 17.93; C106 3.76 3.83 19.78; C107 5.01 4.40 19.15; C108 5.96 3.31 18.66; O109 4.64 5.28 18.08; H110 3.10 4.63 20.13; H111 3.22 3.21 19.06; H112 4.01 3.20 20.64; H113 5.54 5.00 19.91; H114 6.80 3.75 18.12; H115 6.35 2.74 19.50; H116 5.45 2.63 17.98; O120 5.54 7.48 19.65; O131 7.65 6.42 18.31; O139 3.24 7.43 17.99; H140 3.28 6.46 18.12; H141 3.35 7.81 18.87", "saddle 2": "O66 6.47 5.97 16.24; O97 6.04 8.57 17.15; Ti105 5.78 6.98 17.90; C106 3.46 3.74 19.74; C107 4.79 4.34 19.32; C108 5.84 3.27 19.07; O109 4.63 5.11 18.13; H110 2.70 4.52 19.85; H111 3.11 3.02 19.00; H112 3.56 3.22 20.69; H113 5.14 5.01 20.12; H114 6.76 3.73 18.71; H115 6.06 2.72 19.99; H116 5.49 2.57 18.31; O120 5.58 7.44 19.64; O131 7.65 6.35 18.28; O139 3.60 7.15 17.72; H140 3.77 6.07 18.03; H141 3.33 7.63 18.51", "the path's end": "O66 6.45 6.19 16.45; O97 6.27 9.00 17.18; Ti105 5.96 7.47 17.97; C106 2.73 4.42 20.04; C107 4.21 4.33 19.72; C108 4.80 2.99 20.10; O109 4.45 4.50 18.31; H110 2.30 5.35 19.66; H111 2.19 3.59 19.57; H112 2.57 4.38 21.12; H113 4.75 5.13 20.24; H114 5.87 2.96 19.89; H115 4.64 2.78 21.16; H116 4.31 2.20 19.52; O120 5.73 7.83 19.73; O131 7.77 6.65 18.35; O139 4.09 7.07 17.67; H140 4.18 5.41 18.04; H141 3.55 7.37 18.41"}, "run_times": ["search for the lowest product with the learned potential PET-MAD and D3(BJ), 2 runs (141 to 150 atoms): 656 to 884 s each on 16 vCPUs (AMD EPYC, Intel Xeon).", "first guesses at the step's saddles with the learned potential PET-MAD and D3(BJ), 2 runs (141 to 150 atoms): 477 to 1,113 s each on 16 vCPUs (AMD EPYC, Intel Xeon).", "relaxations with a learned potential, and not DFT, 3 runs (129 to 141 atoms): 36 to 79 s each on one shared H100.", "checks of the proposed structures with the learned potential PET-MAD and D3(BJ), 3 runs (141 to 150 atoms): 88 to 850 s each on 8 vCPUs (AMD EPYC, Intel Xeon).", "r²SCAN+rVV10 relaxation in our DFT code, with the learned potential PET-MAD choosing the steps, 16 runs (105 to 141 atoms): 44 to 393 s each on 16 vCPUs (AMD EPYC, Intel Xeon).", "r²SCAN+rVV10 single point in our DFT code, with a search for lower electronic states, 21 runs (105 to 141 atoms): 66 to 233 s each on 16 vCPUs (AMD EPYC, Intel Xeon).", "r²SCAN+rVV10 relaxation of a molecule in our DFT code, with the learned potential PET-MAD choosing the steps (45 atoms): 53 s on 16 vCPUs (AMD EPYC).", "r²SCAN+rVV10 single point of a molecule in our DFT code, with a search for lower electronic states (45 atoms): 74 s on 16 vCPUs (AMD EPYC).", "search for the step's paths with the learned potential PET-MAD and D3(BJ) (141 atoms): 6,631 s on 16 vCPUs (Intel Xeon).", "searches for saddles and their ends with a learned potential, and not DFT, 3 runs (141 atoms): 54 to 558 s each on one shared H100.", "turning groups about their bonds, with no energies: 5 s on 4 vCPUs (AMD EPYC).", "r²SCAN+rVV10 relaxation of a molecule in our DFT code, with the learned potential PET-MAD choosing the steps, 3 runs (3 to 12 atoms): 12 to 73 s each on 8 vCPUs (AMD EPYC, Intel Xeon).", "r²SCAN+rVV10 single point of a molecule in our DFT code, with a search for lower electronic states, 3 runs (3 to 12 atoms): 15 to 61 s each on 8 vCPUs (AMD EPYC, Intel Xeon).", "r²SCAN+rVV10 search for saddles and their ends in our DFT code, with the learned potential PET-MAD choosing the steps (141 atoms): 3,831 s on 16 vCPUs (Intel Xeon).", "rev-vdW-DF2 single point in our DFT code, with a search for lower electronic states, 2 runs (129 to 138 atoms): 59 to 63 s each on 16 vCPUs (AMD EPYC).", "RPBE single point in our DFT code, with a search for lower electronic states, 2 runs (129 to 138 atoms): 47 to 48 s each on 16 vCPUs (Intel Xeon).", "HSE06-D3(BJ) single point in our DFT code, with a search for lower electronic states, 2 runs (129 to 138 atoms): 15 to 16 s each on one H100.", "ωB97M-V single point in our DFT code, with a search for lower electronic states, 2 runs (129 to 138 atoms): 28 to 29 s each on one H100.", "rev-vdW-DF2 single point of a molecule in our DFT code, with a search for lower electronic states, 2 runs (3 to 12 atoms): 11 to 33 s each on 8 vCPUs (AMD EPYC, Intel Xeon).", "RPBE single point of a molecule in our DFT code, with a search for lower electronic states, 2 runs (3 to 12 atoms): 6 to 33 s each on 8 vCPUs (AMD EPYC, Intel Xeon).", "HSE06-D3(BJ) single point of a molecule in our DFT code, with a search for lower electronic states, 2 runs (3 to 12 atoms): 12 to 36 s each on 8 vCPUs (AMD EPYC, Intel Xeon).", "ωB97M-V single point of a molecule in our DFT code, with a search for lower electronic states, 2 runs (3 to 12 atoms): 34 to 93 s each on 8 vCPUs (AMD EPYC, Intel Xeon).", "rev-vdW-DF2 single points on 5 structures in our DFT code, with a search for lower electronic states (141 atoms): 336 s on 16 vCPUs (AMD EPYC).", "RPBE single points on 5 structures in our DFT code, with a search for lower electronic states (141 atoms): 155 s on 16 vCPUs (AMD EPYC).", "HSE06-D3(BJ) single points on 5 structures in our DFT code, with a search for lower electronic states (141 atoms): 74 s on one H100.", "ωB97M-V single points on 5 structures in our DFT code, with a search for lower electronic states (141 atoms): 127 s on one H100.", "r²SCAN+rVV10 force constants by finite differences in our DFT code, 6 runs (129 to 141 atoms): 1,109 to 1,829 s each on 16 vCPUs (AMD EPYC, Intel Xeon).", "r²SCAN+rVV10 force constants by finite differences in our DFT code, 2 runs (3 to 12 atoms): 35 to 382 s each on 8 vCPUs (AMD EPYC, Intel Xeon)."]}